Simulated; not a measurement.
{"formula": "CuGaS2", "space_group": "I-42d", "property": "the electronic and static permittivities, Born charges and optical vibrations at Γ", "method": {"name": "the dielectric response, starting from the crystal as relaxed in PBE0", "program": "our DFT code", "run_in": "PBE0", "by_quantity": ["birefringence: PBE0, of the electrons alone, at long wavelengths; in size", "refractive index: PBE0, of the electrons alone, at long wavelengths"], "in_general": "Perturbation theory gives the electronic permittivity and, except in most magnets, the Born charges. Where it can't take the ground state's functional, another stands in. Harmonic vibrations give the ions' part. Against measurements, r²SCAN's electronic permittivity was typically 5% off (HSE06's 2%), at worst 31% high or 66% low, and the top frequency 3%. Across 120 crystals, r²SCAN's static permittivity was typically 4% off below 20, and 21% above. Our DFT code gives the electrons' response and force constants. A repeat uses VASP. Our own scripts take slopes where runs give only forces or Berry phases, impose symmetry and sum rules, find the modes, and apply Gonze and Lee's formulas.", "caveats": ["Our DFT code calculated the response to a field and the vibrations at Γ by perturbation theory in PBE0, for the relaxed crystal. The force constants come from a coarser k-mesh than usual, and are corrected by the change that r²SCAN shows between the two. The field's k-mesh was a little too coarse. So the response is corrected by two thirds of the change that r²SCAN shows from that mesh to a converged one, since HSE06's electronic permittivity changed by about that share in our tests."]}, "values": {"electronic_permittivity": 6.26, "static_permittivity": 8.6, "refractive_index": 2.501, "birefringence": 0.002, "lowest_optical_vibration_at_Γ_in_cm⁻¹": 81, "highest_vibration_at_Γ_without_the_longitudinal_shift_in_cm⁻¹": 367, "highest_vibration_at_Γ_with_the_longitudinal_shift_in_cm⁻¹": 399}, "structure": {"cell": {"a": 5.358, "c": 10.529}, "sites": [["Cu", "4a", 0, 0, 0], ["Ga", "4b", 0, 0, 0.5], ["S", "8d", 0.2553, 0.25, 0.125]], "relaxed_in": "PBE0", "starting_structure": "a measured one from the Crystallography Open Database"}, "notes_on_the_results": {"notes": ["Our DFT code calculated the response to a field and the vibrations at Γ by perturbation theory in PBE0, for the relaxed crystal. The force constants come from a coarser k-mesh than usual, and are corrected by the change that r²SCAN shows between the two. The field's k-mesh was a little too coarse. So the response is corrected by two thirds of the change that r²SCAN shows from that mesh to a converged one, since HSE06's electronic permittivity changed by about that share in our tests. Uncorrected, its mean is 6.06.", "Electronic permittivity ε∞, with the ions held: 6.26 in the plane of a and b and 6.25 along c, with a mean of 6.26. Well below the gap and above the vibrations, the mean gives a refractive index of 2.501, and the birefringence is 0.002, with the lower index for a field along c.", "Born charges in e, as means over directions: Cu +0.78, Ga +2.75, S −1.77 (principal values −2.51, −1.57 and −1.21).", "Static permittivity, with the ions free and the cell held: 8.41 in the plane of a and b and 9.08 along c, with a mean of 8.64. Of the 2.38 that the ions add to the mean, 0.79 comes from the vibration at 331 cm⁻¹ (kinetic energy 64% S and 35% Ga), 0.55 from that at 249 cm⁻¹ (75% S, 15% Cu and 10% Ga) and 0.43 from that at 259 cm⁻¹ (81% S and 14% Cu). The polar vibrations' mean frequency, weighted by what each adds and taken over inverse squares, is 287 cm⁻¹. That leaves out those under 168 cm⁻¹, which together add only 0.07.", "Optical vibrations at Γ, without the longitudinal shift, in cm⁻¹: 81* (×2), 100*, 102, 121* (×2), 168* (×2), 203, 249*, 259* (×2), 285, 311, 331* (×2), 357, 360, 362* (×2), 367*. Those marked * are infrared-active. The lowest one's kinetic energy is 77% Cu and 14% S, and the highest one's 83% S and 17% Ga. With the field that a long polar wave brings, the highest frequency in any direction is 399 cm⁻¹, and that vibration's kinetic energy is 76% S and 24% Ga."]}, "run_times": {"this_calculation": ["Our DFT code, PBE0 DFPT Γ-point phonons with their ground state (8 atoms, 32 k-points): 3.9 min on 16 vCPUs (AMD EPYC).", "Our DFT code, r²SCAN DFPT Γ-point phonons with their ground state (8 atoms, 32 k-points): 1.7 min on 4 vCPUs (Intel Xeon).", "Our DFT code, r²SCAN DFPT Γ-point phonons with their ground state (8 atoms, 147 k-points): 94 s on 16 vCPUs (AMD EPYC).", "Our DFT code, PBE0 single point (8 atoms, 75 k-points): 39 s on 16 vCPUs (Intel Xeon).", "Our DFT code, PBE0 DFPT permittivity and Born charges with their ground state (8 atoms, 75 k-points): 9.1 min on 16 vCPUs (Intel Xeon).", "Our DFT code, r²SCAN DFPT permittivity and Born charges with their ground state (8 atoms, 75 k-points): 3.4 min on 4 vCPUs (Intel Xeon).", "Our DFT code, r²SCAN DFPT permittivity and Born charges with their ground state (8 atoms, 147 k-points, 960-point k-mesh for the field's response in a reduced basis): 5.5 min on 16 vCPUs (Intel Xeon).", "Together these used 5.8 vCPU-hours."]}}